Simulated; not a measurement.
{"formula": "La2Mn2GeSi", "space_group": "P4mm", "property": "electric field gradients and quadrupole couplings", "method": {"name": "r²SCAN", "program": "dft", "known_error": "These runs use the DFT code's usual PAW data, as the ground state did."}, "notes": ["The gradients are for atoms at rest. Vzz is the tensor's principal value of largest size. A coupling is the size of eQVzz/h, for the isotope's tabulated quadrupole moment Q (Stone, IAEA, INDC(NDS)-0833, 2021). A site's number counts its element's sites in the structure's order.", "The gradients are those of the magnetic state, whose order, uneven filling of the orbitals or slight distortion can give a site a gradient or an asymmetry that the structure's symmetry forbids. Where it makes a site's atoms differ, the largest is given. An NQR line leaves out the hyperfine field of that order, which would split it.", "The remaining notes are on the crystal's structure and ground state.", "r²SCAN can give a metal moments that are too large, or that the real one lacks, and can choose the wrong order.", "r²SCAN's large moments on Mn made several metals' volumes over 5% too large in our tests."], "caution": "Some of these results are doubtful; see the notes after them.", "structure": {"cell": {"a": 4.243, "c": 7.495}, "sites": [["La", "1a", 0, 0, 0], ["La", "1b", 0.5, 0.5, 0.3194], ["Mn", "2c", 0.5, 0, 0.6672], ["Ge", "1a", 0, 0, 0.4605], ["Si", "1b", 0.5, 0.5, 0.8632]], "relaxed_in": "r²SCAN", "starting_structure": "a calculated one from the Open Quantum Materials Database"}, "values": {"sites": {"La1": {"Vzz_1e21_V_per_m2": 7.32, "asymmetry": 0.0, "isotope": "139La", "quadrupole_coupling_size_MHz": 36.4, "highest_NQR_line_MHz": 7.81}, "La2": {"Vzz_1e21_V_per_m2": 4.26, "asymmetry": 0.0, "isotope": "139La", "quadrupole_coupling_size_MHz": 21.2, "highest_NQR_line_MHz": 4.54}, "Mn": {"Vzz_1e21_V_per_m2": -0.46, "asymmetry": 0.69, "Vzz_axis": "at right angles to c", "isotope": "55Mn", "quadrupole_coupling_size_MHz": 3.66, "highest_NQR_line_MHz": 1.02}, "Ge": {"Vzz_1e21_V_per_m2": 2.97, "asymmetry": 0.0, "isotope": "73Ge", "quadrupole_coupling_size_MHz": 14.1, "highest_NQR_line_MHz": 2.34}, "Si": {"Vzz_1e21_V_per_m2": 0.72, "asymmetry": 0.0}}}, "ground_state": {"method": "r²SCAN", "program": "dft", "energy_above_hull_meV_per_atom": 12, "magnetic_order": "antiferromagnetic"}, "notes_on_the_results": {"notes": ["At La1, La2, Ge and Si, a coarser mesh of k-points may change the gradient by up to a quarter, or by 0.04 × 10²¹ V/m² where it is small."]}, "run_times": {"this_property": ["r²SCAN single point with electric field gradients (12 atoms, 726 k-points, spin-polarised): 5.4 min on 4 vCPUs (Intel Xeon).", "r²SCAN single point with electric field gradients on a coarser k-mesh as a check (12 atoms, 324 k-points, spin-polarised): 86 s on 4 vCPUs (Intel Xeon).", "Together these used 27 vCPU-minutes."]}}